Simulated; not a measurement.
{"material": "amorphous SiO₂/largely crystalline HfO₂ with an oxide layer of 50% Dy and 50% Gd", "family": "dipole layers between amorphous silica and largely crystalline hafnia", "design": {"dopant": "Dy", "codopant": "Gd", "share": 50}, "added_cations_1e14_per_cm2": {"Dy": 3.63, "Gd": 3.63}, "method": "Learned potentials made this structure. NEP89 quenched the two films, and PET-MAD relaxed them, and then, with every mass set to 25 u, melted the middle of the stack at 5000 K, held it at 3200 K for 4.5 ps, cooled it to 1400 K in 9 ps and then to 100 K, and relaxed it. r²SCAN in VASP at 420 eV (PAW, Γ point, dipole correction) then relaxed it for up to 12 steps, towards 0.12 eV/Å. Atoms tagged 0 stayed where the potentials put them, and those tagged 2 moved as one body. A threshold shift is the vacuum step of a blank, which is the same stack with a layer of HfO₂, less this stack's. The learned potential is poor for open 4f shells, so it melted Y in place of Dy, and only the DFT relaxation tells the two apart. There Dy is trivalent, with its 4f electrons held in the core, so their levels are left out of the gap. The learned potential is poor for open 4f shells, so it melted Y in place of Gd, and only the DFT relaxation tells the two apart. There Gd is trivalent, with its 4f electrons held in the core, so their levels are left out of the gap. Our DFT code has no PAW file of Eu, Gd or Yb with 4f in the core, so VASP calculated these cells. The undoped ones are our DFT code's.", "check_against_measurements": "This method missed its check: for six elements, differences between mean shifts were 0.32 V off, where 0.25 was allowed and predicting no change gives 0.44. That supports a large change's direction, and not its size. The other quantities are unchecked. Measured with Dy alone, in other stacks: about −0.25 V from a 1 nm cap, of which an unknown share reached the interface (Van Elshocht et al., Journal of Vacuum Science and Technology B 27, 209, 2009). Measured with Gd alone, in other stacks: about −0.35 V from a cap of unknown dose, though +0.11 V without the gate's silicon overlayer (Caraveo-Frescas et al., Applied Physics Letters, 2012).", "limits": "There is no silicon channel, gate metal or fixed charge, and the layer was put at the interface by hand. The potentials have no explicit long-range electrostatics. PET-MAD's energies favour large dipoles more than r²SCAN's do, so it probably exaggerates differences between layers. The slab's free faces can set its gap. The melt's height is fixed by an assumed volume for each oxide, which the added thickness mostly repeats.", "note": "This is one small glass. Its step scatters from glass to glass by 0.6 to 1.2 V, depending on the layer, so only the mean of many is a prediction. A state's shares are of its weight inside VASP's PAW spheres, and another division would give other shares.", "caution": "Some of these results are doubtful; see the notes after them.", "zero_of_the_shifts": "The blank only adds HfO₂ to HfO₂, which should shift nothing, yet its vacuum step lies 0.26 ± 0.05 V from that of the stack with no layer, for an unknown cause. So the zero of these shifts is unsure by about that much, and those from the blank were mostly more negative than the measured ones.", "threshold_shift_of_all_cells_V": {"mean": -0.397, "standard_error": 0.07, "cells": 128, "mean_from_the_stack_with_no_layer": -0.133}, "r2SCAN": {"vacuum_step_hafnia_less_silica_eV": -0.7, "slab_gap_eV": 4.17, "highest_filled_state_shares": {"O": 0.86, "Si": 0.0, "Hf": 0.1, "Gd": 0.02, "Dy": 0.02}, "lowest_empty_state_shares": {"O": 0.14, "Si": 0.0, "Hf": 0.85, "Gd": 0.0, "Dy": 0.0}, "threshold_shift_V": -0.266, "largest_force_left_eV_per_angstrom": 0.072, "dopants": {"Dy": {"effective_coordination_number": 6.02, "oxygen_bond_angstrom": 2.302, "share_of_its_oxygens_on_Si": 0.79, "share_of_its_oxygens_on_Hf": 0.38}, "Gd": {"effective_coordination_number": 5.98, "oxygen_bond_angstrom": 2.317, "share_of_its_oxygens_on_Si": 0.58, "share_of_its_oxygens_on_Hf": 0.62}}, "Si_O_Si_bridges": 36, "oxygens_on_one_Si": 24, "O_O_bonds": 0}, "HSE06_on_that_structure": {"slab_gap_eV": 5.153}, "structure_from_the_learned_potentials": {"cell_angstrom": [10.5, 10.5, 29.0], "elements": "O Si Si Si O O O Si O O O O O O O Si O O Si Si O O Si O O Si O O Si O Si O Si O Si O O O Si O O O O O Si Si O O O Si O O O O Si O O Si O O O O O Si O Si O Si Si Si O O O O Hf O O O Hf Hf O Hf O Hf Hf O O Hf O O O O Hf O O O O Hf Hf O O O Hf O O Hf O O O O Hf O Hf Hf O O Hf Hf Hf O O O O O O O O O Hf O O Hf Hf Hf Hf O O O O Hf O O O O Gd O O Gd Dy Dy Gd O O Dy O Dy O O O O Gd O O O", "tags": "00010101100101010011101101110001011110000001000010010101011110101100010112121211111222221212111212222222112122211212121121221211112122121122211111111111111111111111", "positions_angstrom": [[7.743, 0.365, 5.538], [9.655, 6.299, 8.157], [7.18, 1.645, 6.413], [7.682, 7.597, 19.293], [1.966, 5.513, 5.74], [2.644, 3.991, 9.6], [10.245, 7.582, 7.372], [2.682, 9.335, 10.226], [2.08, 0.217, 10.8], [6.762, 8.245, 5.344], [7.498, 1.3, 7.991], [9.976, 0.475, 10.765], [8.402, 5.485, 7.506], [9.073, 4.575, 11.682], [0.429, 5.288, 8.079], [6.702, 0.745, 11.55], [3.124, 0.401, 6.765], [3.268, 7.054, 7.503], [4.214, 0.813, 13.524], [1.895, 3.901, 11.006], [7.682, 8.273, 13.078], [9.973, 4.476, 5.787], [9.914, 5.826, 11.178], [3.799, 6.621, 12.326], [5.882, 6.712, 7.331], [1.684, 5.361, 15.816], [1.016, 5.277, 11.266], [7.022, 10.288, 10.184], [1.796, 0.036, 7.635], [5.55, 1.588, 6.214], [4.544, 6.226, 8.089], [2.153, 7.869, 10.838], [3.195, 3.532, 8.181], [9.425, 6.49, 9.746], [1.304, 0.015, 14.208], [6.362, 5.813, 13.722], [1.002, 3.919, 16.171], [1.057, 1.199, 8.529], [6.973, 10.341, 8.54], [4.412, 6.795, 5.204], [4.245, 4.676, 7.707], [9.366, 8.758, 5.352], [4.045, 2.17, 8.29], [10.105, 7.152, 12.119], [7.913, 9.271, 5.933], [8.308, 4.665, 6.109], [7.144, 5.593, 5.306], [2.264, 9.379, 8.68], [4.172, 2.34, 14.093], [2.872, 6.86, 5.925], [5.365, 10.351, 8.182], [4.493, 6.446, 9.712], [7.734, 9.245, 7.582], [4.229, 8.91, 10.589], [6.051, 6.814, 5.719], [0.817, 2.619, 10.861], [7.751, 3.126, 6.083], [7.422, 7.03, 14.056], [2.708, 0.246, 13.394], [8.218, 4.694, 16.597], [0.748, 6.651, 15.486], [1.903, 3.441, 7.169], [8.73, 2.875, 14.279], [0.908, 4.65, 6.646], [2.948, 3.734, 12.15], [3.803, 7.326, 10.897], [0.64, 10.018, 6.663], [0.274, 8.526, 6.172], [4.538, 0.976, 7.332], [0.837, 1.107, 10.176], [1.712, 7.989, 5.534], [7.789, 0.285, 12.732], [8.862, 7.573, 20.407], [2.241, 5.79, 21.974], [9.861, 2.219, 19.578], [10.214, 2.295, 21.768], [2.601, 5.503, 17.211], [2.242, 9.291, 21.977], [4.776, 2.186, 19.701], [4.709, 5.619, 19.623], [6.09, 4.006, 20.189], [9.866, 5.744, 19.749], [5.685, 5.344, 18.012], [3.708, 9.29, 23.375], [6.372, 0.547, 22.273], [7.487, 2.298, 21.975], [4.959, 5.796, 21.791], [6.372, 7.545, 22.273], [2.648, 5.395, 14.51], [5.002, 0.544, 23.747], [6.23, 7.668, 19.99], [7.818, 4.047, 23.791], [10.017, 9.296, 19.709], [3.521, 3.968, 19.464], [0.83, 4.03, 19.846], [7.484, 9.296, 21.978], [3.245, 9.308, 17.872], [3.707, 2.289, 23.375], [8.964, 2.295, 23.355], [10.256, 7.545, 23.722], [7.816, 0.548, 23.79], [10.213, 5.794, 21.768], [3.706, 5.79, 23.373], [4.959, 9.295, 21.792], [0.006, 0.88, 13.668], [2.007, 0.351, 18.074], [2.559, 7.539, 23.791], [6.014, 0.588, 20.153], [2.56, 4.04, 23.791], [5.003, 7.541, 23.748], [1.128, 0.54, 22.256], [8.772, 3.997, 19.759], [4.983, 2.038, 16.05], [1.127, 4.04, 22.253], [0.843, 0.5, 20.052], [2.559, 0.54, 23.796], [7.243, 4.064, 18.329], [8.964, 5.794, 23.355], [1.996, 3.683, 18.079], [8.039, 6.169, 18.601], [10.258, 4.042, 23.724], [8.777, 10.44, 16.281], [10.255, 0.545, 23.723], [5.003, 4.044, 23.749], [0.872, 7.544, 20.145], [4.96, 2.297, 21.792], [3.481, 0.624, 19.576], [5.893, 9.775, 17.904], [4.7, 9.378, 19.396], [3.761, 7.388, 19.514], [2.242, 2.289, 21.977], [7.575, 4.348, 14.802], [1.127, 7.541, 22.253], [8.963, 9.294, 23.355], [7.56, 0.398, 17.866], [7.486, 5.795, 21.976], [1.398, 0.408, 15.802], [5.887, 2.457, 18.052], [7.817, 7.544, 23.79], [6.372, 4.046, 22.274], [10.212, 9.295, 21.768], [0.626, 9.318, 18.051], [8.8, 0.462, 19.609], [6.748, 1.237, 16.075], [4.359, 4.579, 13.506], [0.668, 2.061, 17.993], [0.868, 8.998, 13.701], [1.984, 7.51, 18.226], [1.569, 6.954, 13.155], [7.048, 9.94, 14.813], [9.53, 9.347, 12.325], [0.126, 6.174, 18.009], [8.713, 6.063, 14.414], [9.132, 6.8, 16.51], [3.255, 2.15, 17.388], [9.135, 2.416, 12.129], [8.559, 2.305, 17.886], [4.901, 0.11, 14.827], [8.302, 8.753, 18.323], [7.13, 2.258, 11.302], [9.971, 1.792, 15.899], [7.225, 7.795, 15.504], [5.716, 3.782, 15.361], [5.179, 0.589, 12.205]]}, "structure_after_r2SCAN": {"cell_angstrom": [10.5, 10.5, 29.0], "elements": "O Si Si Si O O O Si O O O O O O O Si O O Si Si O O Si O O Si O O Si O Si O Si O Si O O O Si O O O O O Si Si O O O Si O O O O Si O O Si O O O O O Si O Si O Si Si Si O O O O Hf O O O Hf Hf O Hf O Hf Hf O O Hf O O O O Hf O O O O Hf Hf O O O Hf O O Hf O O O O Hf O Hf Hf O O Hf Hf Hf O O O O O O O O O Hf O O Hf Hf Hf Hf O O O O Hf O O O O Gd O O Gd Dy Dy Gd O O Dy O Dy O O O O Gd O O O", "tags": "00010101100101010011101101110001011110000001000010010101011110101100010112121211111222221212111212222222112122211212121121221211112122121122211111111111111111111111", "positions_angstrom": [[7.743, 0.365, 5.538], [9.655, 6.299, 8.157], [7.18, 1.645, 6.413], [8.042, 7.521, 19.034], [1.966, 5.513, 5.74], [2.62, 4.04, 9.56], [10.245, 7.582, 7.372], [2.711, 9.334, 10.216], [2.063, 0.192, 10.801], [6.762, 8.245, 5.344], [7.498, 1.3, 7.991], [9.962, 0.492, 10.663], [8.402, 5.485, 7.506], [9.067, 4.599, 11.676], [0.429, 5.288, 8.079], [6.804, 0.74, 11.498], [3.124, 0.401, 6.765], [3.268, 7.054, 7.503], [4.364, 0.792, 13.442], [1.934, 3.882, 10.988], [7.808, 8.313, 12.96], [9.973, 4.476, 5.787], [9.945, 5.831, 11.175], [3.934, 6.664, 12.291], [5.882, 6.712, 7.331], [1.898, 5.241, 15.606], [1.038, 5.232, 11.281], [7.082, 10.256, 10.16], [1.796, 0.036, 7.635], [5.55, 1.588, 6.214], [4.544, 6.226, 8.089], [2.232, 7.848, 10.805], [3.195, 3.532, 8.181], [9.434, 6.482, 9.74], [1.498, -0.053, 14.079], [6.582, 5.82, 13.512], [1.213, 3.817, 15.971], [1.057, 1.199, 8.529], [6.973, 10.341, 8.54], [4.412, 6.795, 5.204], [4.245, 4.676, 7.707], [9.366, 8.758, 5.352], [4.045, 2.17, 8.29], [10.215, 7.17, 12.056], [7.913, 9.271, 5.933], [8.308, 4.665, 6.109], [7.144, 5.593, 5.306], [2.264, 9.379, 8.68], [4.298, 2.317, 13.989], [2.872, 6.86, 5.925], [5.365, 10.351, 8.182], [4.559, 6.465, 9.694], [7.734, 9.245, 7.582], [4.277, 8.953, 10.545], [6.051, 6.814, 5.719], [0.854, 2.61, 10.833], [7.751, 3.126, 6.083], [7.602, 7.034, 13.901], [2.909, 0.134, 13.278], [8.539, 4.622, 16.328], [0.984, 6.558, 15.286], [1.903, 3.441, 7.169], [8.992, 2.872, 14.076], [0.908, 4.65, 6.646], [3.053, 3.659, 12.047], [3.896, 7.364, 10.869], [0.64, 10.018, 6.663], [0.274, 8.526, 6.172], [4.538, 0.976, 7.332], [0.852, 1.102, 10.155], [1.712, 7.989, 5.534], [7.901, 0.333, 12.679], [9.234, 7.496, 20.134], [2.633, 5.722, 21.646], [10.185, 2.145, 19.325], [10.606, 2.226, 21.44], [2.89, 5.371, 16.945], [2.634, 9.222, 21.649], [5.099, 2.12, 19.412], [5.059, 5.54, 19.327], [6.456, 3.955, 19.884], [10.206, 5.659, 19.466], [6.023, 5.274, 17.716], [4.1, 9.221, 23.046], [6.764, 0.478, 21.945], [7.88, 2.229, 21.647], [5.352, 5.727, 21.462], [6.764, 7.476, 21.945], [2.83, 5.284, 14.293], [5.395, 0.475, 23.419], [6.59, 7.618, 19.706], [8.21, 3.978, 23.463], [10.392, 9.202, 19.41], [3.87, 3.894, 19.195], [1.186, 3.974, 19.592], [7.877, 9.228, 21.65], [3.587, 9.278, 17.576], [4.1, 2.22, 23.047], [9.357, 2.226, 23.027], [10.649, 7.476, 23.394], [8.208, 0.479, 23.462], [10.605, 5.725, 21.44], [4.099, 5.721, 23.044], [5.352, 9.226, 21.463], [0.21, 0.796, 13.5], [2.324, 0.292, 17.806], [2.952, 7.47, 23.463], [6.419, 0.534, 19.78], [2.952, 3.971, 23.462], [5.395, 7.472, 23.42], [1.52, 0.471, 21.928], [9.131, 3.927, 19.475], [5.309, 2.026, 15.856], [1.52, 3.971, 21.925], [1.222, 0.398, 19.754], [2.951, 0.471, 23.468], [7.579, 4.006, 18.06], [9.357, 5.725, 23.027], [2.316, 3.596, 17.85], [8.371, 6.084, 18.352], [10.65, 3.973, 23.395], [9.029, 10.342, 16.073], [10.647, 0.476, 23.395], [5.395, 3.975, 23.421], [1.246, 7.489, 19.83], [5.353, 2.228, 21.464], [3.859, 0.542, 19.293], [6.228, 9.696, 17.543], [5.05, 9.309, 19.054], [4.148, 7.32, 19.173], [2.634, 2.22, 21.649], [7.855, 4.368, 14.537], [1.519, 7.472, 21.925], [9.356, 9.226, 23.027], [7.877, 0.324, 17.68], [7.879, 5.726, 21.648], [1.639, 0.4, 15.642], [6.164, 2.472, 17.776], [8.21, 7.476, 23.462], [6.764, 3.977, 21.946], [10.605, 9.226, 21.44], [0.963, 9.246, 17.742], [9.188, 0.369, 19.337], [7.08, 1.247, 15.876], [4.587, 4.533, 13.307], [0.985, 2.002, 17.781], [1.047, 8.925, 13.65], [2.341, 7.441, 17.886], [1.699, 6.904, 13.07], [7.21, 9.871, 14.748], [9.68, 9.377, 12.271], [0.438, 6.093, 17.738], [8.94, 6.11, 14.215], [9.398, 6.779, 16.303], [3.567, 2.087, 17.163], [9.204, 2.406, 11.982], [8.84, 2.225, 17.679], [5.106, 0.131, 14.743], [8.654, 8.667, 18.057], [7.199, 2.257, 11.187], [10.183, 1.798, 15.699], [7.409, 7.721, 15.38], [6.037, 3.725, 15.06], [5.291, 0.572, 12.112]]}, "notes_on_the_results": {"known_limit": "Where our DFT code holds a lanthanide's 4f shell in the core, it uses pslibrary's PAW files with an added f projector. That projector was set by agreement with VASP, so a repeat in VASP isn't wholly independent. "}, "run_times": ["melt and quench of 2 cells with the learned potential PET-MAD, 64 runs (164 atoms): 2,118 to 5,476 s each on 4 vCPUs (AMD EPYC, Intel Xeon).", "r²SCAN relaxation in VASP, 128 runs (164 atoms): 1,031 to 5,583 s each on 16 vCPUs (AMD EPYC, Intel Xeon).", "HSE06 single point in VASP, 4 runs (164 atoms): 1,487 to 2,239 s each on 16 vCPUs (AMD EPYC)."]}